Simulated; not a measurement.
{"formula": "MgZn2O3", "space_group": "Imm2", "property": "self-trapping of a carrier as a small polaron", "of": {"carrier": "electron"}, "method": {"name": "r²SCAN supercell at one k-point, searched from several distortions in PBEsol, with the carrier's self-interaction avoided by taking its energy from an orbital of the distorted, neutral cell and its forces from a run with a twentieth of it", "program": "VASP 6.6.1, with our DFT code for the permittivities", "known_error": "In 34 cases in oxides and halides, of which only three were free holes, it agreed with measurement on whether a carrier traps itself."}, "notes": ["A starting distortion around a single atom was calculated for Zn, and for no other element.", "The remaining notes are on the crystal's structure and ground state.", "The gap of an oxide of Zn, Cd, In or tetravalent Sn in r²SCAN is often half the real one."], "values": {"trapping_energy_eV": 0.0}, "structure": {"cell": {"a": 3.231, "b": 9.662, "c": 4.536}, "sites": [["Mg", "2a", 0, 0, 0], ["Zn", "4d", 0, 0.3333, 0.9961], ["O", "2b", 0, 0.5, 0.7443], ["O", "4d", 0, 0.1656, 0.7481]], "relaxed_in": "r²SCAN", "starting_structure": "a calculated one from the Alexandria database"}, "ground_state": {"method": "r²SCAN", "program": "our DFT code", "energy_above_hull_meV_per_atom": 47, "magnetic_order": "none"}, "notes_on_the_results": {"notes": ["The supercell has 54 atoms, and its images lie 9.6 Å apart. In that cell, at one mean-value k-point, away from Γ, VASP relaxed two starting distortions with PBEsol, in which none bound the electron, and then the likeliest of them with r²SCAN. In r²SCAN, at that k-point, the undistorted cell's lowest empty orbital is 58% on O, 35% on Zn and 7% on Mg, counting only what lies within spheres about the atoms, which would miss much of it if it is s-like.", "No self-trapped electron was found. From the likeliest starting structure it spread too far to count as localised in both functionals, even when the forces that it exerts on the atoms were artificially increased. So the trapping energy is given as 0. A large polaron, wider than the cell, isn't ruled out."]}, "run_times": {"this_property": ["Our DFT code, r²SCAN single point (6 atoms, 128 k-points): 6 s on 4 vCPUs (AMD EPYC).", "Our DFT code, r²SCAN DFPT Γ-point phonons, permittivity and Born charges with their ground state (6 atoms, 192 k-points, further k-points of its own for the field's response): 48 s on 4 vCPUs (Intel Xeon 6975P-C)."]}}